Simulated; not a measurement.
{"formula": "Ba2LaAg5S6", "space_group": "C2/m", "property": "lattice thermal conductivity", "of": {"temperature_K": 300}, "method": {"name": "the phonons' Boltzmann equation with three-phonon, four-phonon and isotope scattering, and wave-like tunnelling between branches, on forces from r²SCAN", "program": "The DFT code, phono3py 4.13 and FourPhonon 1.3, with our own scripts for the force constants", "known_error": "In our test of r²SCAN near 300 K on 7 crystals with such strongly damped phonons, it was typically a factor of 1.4 from the measured value, and mostly too low."}, "notes": ["The conductivity is a mean over directions, for the perfect lattice as it is at 0 K, whether or not that survives to this temperature.", "The force constants were fitted to the forces in 100 randomly displaced supercells, with Born charges found by perturbation theory with r²SCAN.", "The strongest bonds set the cubic forces' share, which says little of a loosely held atom.", "The carriers' medians are weighted by the heat that each mode carries, and that of the free path needn't be the product of the other two. These medians follow whichever modes still carry the heat, so more scattering can raise them.", "Branches are counted from the lowest at each wavevector.", "The phonons' mesh has 650 wavevectors, and a listed mode's share of the heat is that of all its equivalent wavevectors together. The modes nearest Γ also stand for the longer waves that the mesh misses, so their shares, and those of the lowest frequencies, depend on the mesh. The four-phonon rates are sampled at random, so the lifetime and share of a mode that is scattered mostly that way can be far off.", "Tunnelling between branches is in the conductivity, and is left out of the shares of the heat and of the medians.", "The grains' walls are taken to scatter every phonon. The values by axis within one grain have the bulk crystal's tunnelling.", "An element's sites are numbered in the order in which the structure lists them.", "Wavevectors q are in the reciprocal axes of the conventional cell.", "The remaining notes are on the crystal's structure and ground state.", "r²SCAN puts Cu's and Ag's filled d levels too high, so such a compound's gap is typically 0.6 to 1.1 eV too narrow, and can close."], "caution": "Some of these results are doubtful; see the notes after them.", "values": {"conductivity_W_per_m_K": 0.64, "conductivity_by_axis_W_per_m_K": {"a": 0.56, "b": 0.76, "c": 0.57}, "principal_conductivities_W_per_m_K": [0.47, 0.68, 0.76], "isotopically_pure_conductivity_W_per_m_K": 0.64, "conductivity_in_100_nm_grains_W_per_m_K": 0.56, "conductivity_by_axis_within_one_100_nm_grain_W_per_m_K": {"a": 0.48, "b": 0.7, "c": 0.48}, "frequency_below_which_heat_is_carried_in_100_nm_grains_cm-1": {"50%": 39, "90%": 131}, "percent_of_heat_by_the_lowest_three_branches_in_100_nm_grains": 50, "lattice_thermal_diffusivity_mm2_per_s": 0.39, "isochoric_heat_capacity_MJ_per_m3_K": 1.65, "heat_carriers": {"median_free_path_nm": 7.4, "median_speed_km_per_s": 1.7, "median_lifetime_ps": 4.5, "percent_of_heat_capacity_that_carries_half_the_heat": 0.62}, "frequency_below_which_heat_is_carried_cm-1": {"50%": 30, "90%": 121}, "percent_of_heat_by_frequency_cm-1": {"0 to 25": 37, "25 to 50": 32, "50 to 75": 10, "75 to 100": 7, "100 to 125": 6, "125 to 150": 1, "150 to 175": 0, "175 to 200": 2, "200 to 225": 2, "over 225": 3}, "percent_of_heat_by_branch": {"1": 16, "2": 22, "3": 20, "4": 8, "5": 4, "6": 2, "7 to 42": 28}, "modes_that_carry_the_most_heat": [{"branch": 3, "at": "q = (0, 0, 1/5)", "equivalent_wavevectors": 2, "frequency_cm-1": 25, "speed_km_per_s": 4.2, "lifetime_ps": 16, "percent_of_heat": 4.7}, {"branch": 3, "at": "q = (1/5, 0, 0)", "equivalent_wavevectors": 2, "frequency_cm-1": 17, "speed_km_per_s": 3.7, "lifetime_ps": 25, "percent_of_heat": 4.2}, {"branch": 2, "at": "q = (1/5, 1/13, 0)", "equivalent_wavevectors": 4, "frequency_cm-1": 16, "speed_km_per_s": 2.1, "lifetime_ps": 30, "percent_of_heat": 3.5}, {"branch": 3, "at": "q = (1/5, 0, −1/5)", "equivalent_wavevectors": 2, "frequency_cm-1": 25, "speed_km_per_s": 3.4, "lifetime_ps": 18, "percent_of_heat": 2.8}, {"branch": 2, "at": "q = (0, 0, 1/5)", "equivalent_wavevectors": 2, "frequency_cm-1": 11, "speed_km_per_s": 1.8, "lifetime_ps": 43, "percent_of_heat": 2.3}, {"branch": 2, "at": "q = (1/5, 0, 0)", "equivalent_wavevectors": 2, "frequency_cm-1": 11, "speed_km_per_s": 2.1, "lifetime_ps": 37, "percent_of_heat": 2.1}, {"branch": 2, "at": "q = (0, 1/13, 0)", "equivalent_wavevectors": 2, "frequency_cm-1": 13, "speed_km_per_s": 2.1, "lifetime_ps": 22, "percent_of_heat": 1.7}, {"branch": 1, "at": "q = (1/5, 0, 0)", "equivalent_wavevectors": 2, "frequency_cm-1": 9, "speed_km_per_s": 1.9, "lifetime_ps": 35, "percent_of_heat": 1.6}], "heat_capacity_weighted_anharmonic_linewidth_percent_of_frequency": 7.3, "cubic_forces_at_classical_thermal_displacements_percent_of_harmonic": 25, "four_phonon_percent_of_heat_carrying_phonons_scattering": 20, "tunnelling_percent_of_conductivity": 29}, "structure": {"cell": {"a": 14.033, "b": 4.266, "c": 11.261, "beta": 94.75}, "sites": [["Ag", "2a", 0, 0, 0], ["Ag", "4i", 0.0195, 0, 0.2533], ["Ag", "4i", 0.3563, 0, 0.0358], ["Ba", "4i", 0.251, 0, 0.709], ["La", "2d", 0, 0.5, 0.5], ["S", "4i", 0.1322, 0, 0.4477], ["S", "4i", 0.1581, 0, 0.0996], ["S", "4i", 0.414, 0, 0.2574]], "relaxed_in": "r²SCAN", "starting_structure": "a measured one from the Crystallography Open Database"}, "ground_state": {"method": "r²SCAN", "program": "dft", "energy_above_hull_meV_per_atom": 0, "magnetic_order": "none"}, "notes_on_the_results": {"notes": ["The direction of the lowest principal value lies 42° from a.", "The conductivity would be 22% higher without four-phonon scattering, and unchanged in the relaxation-time approximation.", "Our own correction for the longest sound waves, which phono3py's mesh samples poorly, gives 10% of the conductivity.", "Tunnelling isn't calculated again for the mean values without four-phonon scattering, with one isotope of each element and in grains, but is held at 0.19 W/(m K).", "By the fitted force constants, the lowest optical mode at Γ is 33 cm⁻¹, moving the atoms mostly along b, with 82% of its kinetic energy on Ag (35% on Ag3 and 27% on Ag1); and the lowest mode of the waves that double the cell, at q = (0, 0, 1/2), is 21 cm⁻¹, moving the atoms mostly along b, with 39% of its kinetic energy on Ag (31% on Ag2), 25% on Ba, 18% on La and 18% on S. Under 40 cm⁻¹ the fit can be off by tens of cm⁻¹, and can hide a weak instability.", "At 300 K its phonons are strongly damped. Heat then also shifts their frequencies, which is left out, and can change the value by a third or more.", "A separate calculation of its harmonic spectrum, by frozen waves, found no imaginary mode at its own wavevectors."]}, "run_times": {"this_property": ["Drawing of randomly displaced supercells: 1 s on 4 vCPUs (AMD EPYC).", "r²SCAN single point, 104 runs: from 9 s (56 atoms, 4 k-points) to 65 s (70 atoms, 16 k-points) on 16 vCPUs, summing to 38 min.", "r²SCAN DFPT permittivity and Born charges with their ground state (14 atoms, 60 k-points, further k-points of its own for the field's response): 61 s on 16 vCPUs (AMD EPYC).", "phono3py and FourPhonon, phonon Boltzmann transport with three-phonon scattering and randomly sampled four-phonon processes, after a fit of force constants to given forces (14 atoms, 650 three-phonon q-points): 9.8 min on 16 vCPUs (AMD EPYC).", "Together these used 13 vCPU-hours."]}}